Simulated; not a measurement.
{"formula": "SrTiO3", "space_group": "Imma", "property": "point defect", "of": {"defect": "N on O's site", "site": ["O", "8g", 0.25, 0.5115, 0.25]}, "method": {"name": "r²SCAN supercell at one k-point, searched from several starting structures in PBEsol, relaxed in VASP, given its energies by single points in our DFT code, corrected for its size, and set against HSE06's band edges", "program": "VASP 6.6.1 for the supercells' structures, with our DFT code for their energies, our DFT code for the band edges and the permittivity, and pydefect 0.10.1 for the correction", "known_error": "Twenty-four acceptors' levels were 0.26 eV from measured ones on average, and mostly too deep; formation energies were 0.5 eV off for Schottky and Frenkel pairs, nearly all in halides, and a like calculation of neutral oxygen vacancies was 0.8 eV off. All those tests but the oxygen vacancies' had VASP's energies for the supercells, and not our DFT code's. The cells weren't relaxed again in our DFT code, which would usually change the energies only slightly. A capture's relaxation and emission peak are more sensitive to that."}, "notes": ["The remaining notes are on the crystal's structure and ground state.", "The gap in r²SCAN is typically 20 to 30% too narrow, by our tests."], "caution": "Some of these results are doubtful; see the notes after them.", "values": {"host_band_gap_eV": 3.38, "stable_charges": null, "transition_levels": [{"charges": "+3/+2", "above_valence_band_eV": null, "below_conduction_band_eV": null}, {"charges": "+2/-1", "above_valence_band_eV": null, "below_conduction_band_eV": null}], "formation_energy_with_fermi_level_at_valence_band_top_eV": {"+3": null, "+2": null, "+1": null, "0": 2.24, "-1": 3.62}, "formation_energy_with_fermi_level_in_mid_gap_eV": 1.93, "growth_for_these_energies": {"favours_the_defect": "most", "chemical_potentials_from_elements_at_0_K_eV": {"N": -1.03, "O": -4.1}, "in_equilibrium_with": ["N₂ gas at 1000 K and 1 bar", "solid Sr₄Ti₃O₁₀ from the Materials Project", "solid TiN from the Materials Project"]}, "unpaired_electrons": {"+3": null, "+2": null, "-1": 0}, "capture_of_a_carrier": {"charge_before": 0, "captures": "electron", "zero_phonon_line_eV": 2.0, "relaxation_energy_eV": 1.04, "mean_phonon_energy_meV": 62, "huang_rhys_factor": 16.8, "classical_barrier_to_nonradiative_capture_eV": 0.22, "emission_peak_if_radiative_eV": 0.96, "emission_width_at_300_K_eV": 0.66}}, "structure": {"cell": {"a": 5.522, "b": 7.805, "c": 5.53}, "sites": [["Sr", "4e", 0, 0.25, 0.5003], ["Ti", "4a", 0, 0, 0], ["O", "4e", 0, 0.25, 0.0228], ["O", "8g", 0.25, 0.5115, 0.25]], "relaxed_in": "r²SCAN", "starting_structure": "a calculated one from the Open Quantum Materials Database"}, "ground_state": {"method": "r²SCAN", "program": "our DFT code", "energy_above_hull_meV_per_atom": 0, "magnetic_order": "none"}, "notes_on_the_results": {"notes": ["By its imaginary polar vibration the perfect crystal would distort at 0 K, and these numbers are for the undistorted form.", "Charges from +3 to −1 were calculated, in a supercell of 60 atoms whose images lie 9.6 Å apart. There, at one mean-value k-point, away from Γ, VASP relaxed 19 defect structures with PBEsol, and then, with r²SCAN, the best at each charge that the defect held. A relaxation stops, often at its first step in the second functional, once it is predicted to gain under 4 meV more in the first or 8 meV in the second, and that gain is counted. One that runs out of steps may have up to 50 meV left. The size correction (after Kumagai and Oba) uses a static permittivity taken as over 200. In our DFT code's perturbation theory with r²SCAN a polar vibration is imaginary, at 91i cm⁻¹, so the crystal has no static permittivity of its own, and that vibration is taken as real and very soft. Of two sites it is on the one that is lowest at a charge of −1, by 0.04 eV in PBEsol. Its other charges were started only there, and on another site its levels may differ.", "Aligned by the mean electrostatic potential, HSE06's valence-band top lies 0.70 eV below r²SCAN's, and its conduction-band bottom 0.40 eV above r²SCAN's, whose gap is 2.28 eV with the supercell's settings. Unless it is said below, a deep level stays put while those edges move, so its depth changes by that edge's shift.", "The formation energies and levels are from single points in our DFT code with r²SCAN, at the same k-point, on the structures that VASP relaxed: the perfect cell's and the defect's at charges of +3, +2, +1, 0 and −1. The elements' energies are our DFT code's too, as the chemical potentials are. The structures, the spins, the orbitals that decide which states count and the relaxation that follows a capture are VASP's. So are r²SCAN's own gap and band edges above.", "At a charge of −1, it has 2 Ti at 1.87 Å and 2 Sr at 2.72 Å, where O had 2 Ti at 1.96 Å and 2 Sr at 2.70 Å. At a charge of +2, with one unpaired electron and 57% of the atoms' spin on one N, it has 1 O at 1.37 Å, 2 Ti at 2.07 to 2.15 Å and 2 Sr at 2.88 Å, where O had 2 Ti at 1.96 Å and 2 Sr at 2.70 Å, and one O atom has moved 1.3 Å towards the defect's site. At a charge of +3, with two unpaired electrons and 79% of the atoms' spin on one N and one O, it has 1 O at 1.28 Å and 1 Sr at 2.82 Å, where O had 2 Ti at 1.96 Å and 2 Sr at 2.70 Å (of which 1 Sr is now 3.02 Å away and 2 Ti are now 2.20 to 2.23 Å away), and lies 0.3 Å off the site, and one O atom has moved 1.3 Å towards the defect's site.", "At a charge of 0 the defect can capture an electron from the conduction-band bottom, which frees 2.00 eV. The atoms then move, by 1.8 amu^½ Å in mass-weighted distance, and give 1.04 eV to phonons, so the emission peaks at 0.96 eV. Of that relaxation, 0.36 eV is the correction for the cell's size, mostly for the ions' polarisation beyond it. The motion and its forces are only those within the cell. By the forces that set off that motion, the phonons' mean energy is 62 meV, and so the Huang–Rhys factor is 17. That makes the band 0.60 eV wide at half its height in the cold, and 0.66 eV at 300 K. The two states' parabolas cross 0.22 eV up, which is the classical barrier to capture without light. Any error in HSE06's gap passes into these energies. This capture is at the level (0/−1), 1.38 eV above the valence-band top and 2.00 eV below the conduction-band bottom. That isn't among the levels above, since the state at a charge of 0 didn't come out stable. In that state, with one unpaired electron and 58% of the atoms' spin on one N, it has 2 Ti at 1.98 Å and 2 Sr at 2.75 Å, where O had 2 Ti at 1.96 Å and 2 Sr at 2.70 Å. Stiff modes rule the phonons' mean energy, so the Huang–Rhys factor is a lower bound. In our tests in GaN, this method's emission peaks were 0.15 to 0.9 eV too low.", "N₂ and O₂ are taken as no richer than at 1000 K and 1 bar, and all else is at 0 K. With the Fermi level near enough to the valence-band top its energy is below zero, so it would form until it had pushed the Fermi level back.", "No charge more positive than +3 was calculated, though it may reach one, so a level may be missing, and the formation energy too high. Each charge's spin was chosen at a k-point that splits degenerate levels, and in PBEsol unless another came close there, so a higher one may be the true one. Only the nearest neighbours are listed, so longer bonds may be left out. In such a compound of Ti, HSE06's gap may be too wide as well as too narrow, and the levels' depths err with it. The edges' error also passes into the formation energies of charged states, and of those with a shallow or localised carrier.", "With two or more holes, this defect may have a lower structure than the search found, since the atoms around it can then bond or move in more ways than were tried. So the values that this is likeliest to change aren't given, and the others are for the structures that were found.", "The remaining notes are on the crystal's structure and ground state.", "The crystal's relaxation began in space group Pnma with 20 atoms in the primitive cell, and ended within 0.03 Å of the higher symmetry of space group Imma."]}, "run_times": {"this_property": ["Our DFT code, r²SCAN single point, 2 runs (10 atoms): 5 s (4×4×4 k-mesh) and 11 s (300 k-points) on 4 vCPUs (Intel Xeon).", "Our DFT code, HSE06 single point with band energies (10 atoms, 4×4×4 k-mesh, bands at 4 k-points): 26 s on 16 vCPUs (Intel Xeon).", "Our DFT code, r²SCAN single point with band energies (10 atoms, 6×6×6 k-mesh, bands at 4 k-points): 8 s on 4 vCPUs (Intel Xeon).", "Our DFT code, r²SCAN DFPT Γ-point phonons, permittivity and Born charges with their ground state (10 atoms, 5×5×5 k-mesh, further k-points of its own for the field's response): 18 s on 16 vCPUs (AMD EPYC).", "pydefect, finite-size charge corrections, 23 runs: 2 to 3 s each on 4 vCPUs, summing to 60 s.", "Our DFT code, r²SCAN single point, 6 runs (60 atoms, 1 k-point): from 27 s to 83 s (spin-polarised, charged cell) on 4 vCPUs (Intel Xeon), summing to 6.2 min.", "Its runs, timed or not, include those on the perfect crystal, and any on an element, but not those behind its hull of competing phases."]}}